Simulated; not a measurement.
{"material": "amorphous Al₇₆Ti₂₄ oxide", "family": "silicate glasses and oxynitrides", "design": {"base": "Al", "second": "Ti", "second_percent": 24, "third": null, "third_percent": 0, "fourth": null, "fourth_percent": 0, "nitrogen": 0}, "nominal_atomic_percent": {"Al": 29.01, "O": 61.83, "Ti": 9.16}, "method": "One cell of this glass, which learned potentials quenched from the melt and DFT then relaxed. One cell's values scatter about the glass's. Springs kept the hot anions from pairing. So fast a quench leaves more disorder than a real glass has, and the composition may really crystallise or unmix. VASP then calculated the cells in r²SCAN+rVV10 at one k-point, without spin. A learned potential proposes how the ions follow a strain or a field, and directions in which it slides are pinned. That can leave one cell's modulus a fifth too high. The moduli are Voigt's averages, an upper bound. Neighbours are counted within 1.32 times the cation's usual distance to its three nearest anions, and their means are over the cations. The mean bond length averages each kind of bond's median. The formation energy is from the elements' crystals and molecules, with no correction. The electrons' responses are plain r²SCAN's. The spectrum is of independent electrons on a finer mesh, with the empty bands raised by HSE06's shift. Tauc's line is fitted where α is 30,000 to 200,000 per cm, and no gap is given where it ends well below the cells' lowest transitions. The index is at 633 nm, from ε∞ in a finite field, with that spectrum's dispersion.", "check_against_measurements": {"summary": "Against measurements on dense films and bulk glasses of oxides and oxynitrides, this method's mean error, and its root-mean-square error in a change, were: density 1% low and 5% (45 cases); Young's modulus 18% low and 21% (29 cases); index 1% high and 3% (34 cases); dielectric constant κ 3% low and 37% (76 cases); Tauc gap 13% low and 23% (31 cases, and 1 with no value). Over amorphous materials of all sorts, they were 1% high and 2% for 50 bond lengths, and 1% high and 13% for 53 coordination numbers. No formation energy or thermal conductivity was compared.", "properties": {"density": {"bar": "met", "least_change_taken_as_resolved": "12%"}, "Young's modulus": {"bar": "missed, with an error in a change of 21% (23% among films), against a bar of 11% and 64% for predicting no change", "least_change_taken_as_resolved": "26%"}, "refractive index": {"bar": "missed, with an error in a change of 4.1% among films, against a bar of 3.5% and 19% for predicting no change", "least_change_taken_as_resolved": "7%"}, "dielectric constant κ": {"bar": "missed, with an error in a change of 37% (45% among films), against a bar of 15% and 90% for predicting no change", "least_change_taken_as_resolved": "45%"}, "Tauc gap": {"bar": "missed, with an error in a change of 23%, against a bar of 9% and 39% for predicting no change", "least_change_taken_as_resolved": "26%"}, "mean bond length": {"bar": "missed, with an error in a change of 2.7% among films, against a bar of 2% and 22% for predicting no change", "least_change_taken_as_resolved": "4%"}, "mean coordination number": {"bar": "missed, with an error in a change of 13% (15% among films), against a bar of 10% and 69% for predicting no change", "least_change_taken_as_resolved": "17%"}}}, "atoms_in_the_cell": {"Al": 28, "O": 60, "Ti": 9}, "density_g_per_cm3": 3.469, "youngs_modulus_gpa": 166.054, "mean_coordination": 5.054, "mean_bond_length_angstrom": 1.857, "formation_energy_ev_per_atom": -3.246, "static_dielectric_constant": 12.415, "refractive_index": 1.888, "tauc_gap_ev": 4.46, "bulk_modulus_gpa": 139.016, "shear_modulus_gpa": 63.822, "electronic_dielectric_constant": 3.451, "hse06_gap_between_levels_at_gamma_ev": 4.411, "failures": [], "structure_from_the_learned_potential": {"cubic_cell_side_angstrom": 10.122, "positions_angstrom": {"Al": [[2.442, 5.446, 2.885], [9.749, 1.843, 0.986], [0.341, 7.7, 4.15], [2.401, 9.027, 3.716], [3.593, 6.644, 0.295], [4.54, 7.924, 6.857], [8.159, 9.846, 4.991], [6.196, 5.383, 6.158], [1.825, 4.159, 10.036], [5.975, 7.009, 1.522], [7.152, 7.569, 4.103], [5.515, 4.792, 3.602], [2.731, 1.024, 10.0], [9.076, 2.248, 5.143], [7.808, 0.973, 7.881], [0.384, 4.592, 5.236], [9.0, 6.364, 6.6], [4.396, 1.214, 7.054], [0.373, 9.359, 1.156], [5.022, 10.006, 4.722], [7.398, 3.347, 0.186], [9.441, 3.324, 8.034], [6.11, 2.269, 4.156], [6.581, 6.48, 8.947], [4.725, 4.161, 8.935], [4.95, 9.518, 2.001], [3.18, 6.171, 5.293], [5.368, 9.744, 8.925]], "O": [[1.038, 0.677, 0.355], [5.019, 1.555, 5.355], [10.019, 6.283, 5.061], [9.493, 4.679, 6.898], [1.167, 4.408, 3.49], [4.402, 7.838, 1.323], [3.026, 4.996, 8.786], [3.089, 2.771, 0.109], [3.168, 2.885, 2.719], [8.793, 8.368, 4.092], [8.256, 9.591, 6.803], [5.664, 3.108, 0.011], [0.276, 7.34, 7.409], [6.654, 8.557, 2.358], [9.009, 3.834, 4.289], [3.853, 5.177, 3.877], [6.061, 0.889, 7.869], [1.382, 8.761, 5.216], [2.592, 5.45, 1.172], [4.296, 9.542, 6.313], [4.174, 3.041, 7.594], [2.914, 7.215, 6.792], [7.891, 4.932, 9.694], [9.695, 8.185, 0.077], [5.743, 3.347, 2.684], [7.297, 7.294, 0.346], [0.469, 3.477, 0.861], [3.767, 0.361, 8.737], [0.574, 9.936, 7.689], [2.585, 1.47, 6.686], [5.49, 8.007, 8.36], [7.478, 6.473, 5.617], [1.084, 3.161, 8.403], [8.173, 6.97, 8.149], [8.624, 2.227, 6.891], [6.14, 4.03, 5.058], [0.258, 2.001, 2.77], [5.218, 5.846, 0.085], [5.917, 5.152, 7.875], [2.282, 0.673, 4.165], [8.976, 0.181, 1.504], [9.795, 0.587, 5.122], [0.575, 5.576, 9.42], [0.879, 2.793, 5.478], [8.561, 2.317, 9.331], [4.119, 8.988, 3.579], [5.989, 9.905, 0.438], [1.039, 8.675, 2.602], [6.387, 6.205, 3.055], [2.121, 4.888, 6.077], [8.274, 2.947, 1.66], [5.445, 0.953, 2.926], [4.922, 6.571, 5.724], [7.625, 1.427, 4.508], [8.081, 9.836, 9.167], [3.671, 0.533, 1.299], [9.333, 5.774, 1.822], [6.516, 9.06, 4.878], [2.172, 6.926, 3.895], [2.504, 7.603, 9.408]], "Ti": [[1.227, 0.28, 6.017], [4.471, 2.288, 1.652], [9.338, 8.793, 8.107], [7.689, 9.192, 0.787], [1.827, 6.589, 8.154], [9.176, 6.238, 0.046], [1.715, 2.319, 3.697], [2.373, 3.279, 7.098], [9.562, 4.056, 2.483]]}}, "structure_relaxed_by_dft": {"cubic_cell_side_angstrom": 10.09, "positions_angstrom": {"Al": [[2.43, 5.427, 2.898], [9.728, 1.789, 0.938], [0.318, 7.702, 4.112], [2.4, 8.972, 3.722], [3.554, 6.587, 0.252], [4.517, 7.966, 6.786], [8.129, 9.848, 4.986], [6.193, 5.395, 6.136], [1.825, 4.156, 10.021], [5.936, 6.929, 1.505], [7.114, 7.577, 4.073], [5.481, 4.772, 3.605], [2.74, 1.027, 9.958], [9.03, 2.291, 5.245], [7.829, 0.98, 7.916], [0.379, 4.601, 5.211], [8.976, 6.354, 6.547], [4.39, 1.262, 7.034], [0.408, 9.285, 1.117], [4.989, 10.034, 4.667], [7.429, 3.189, 0.145], [9.305, 3.493, 8.157], [6.103, 2.29, 4.165], [6.47, 6.608, 8.84], [4.743, 4.192, 8.918], [4.931, 9.461, 1.983], [3.169, 6.159, 5.292], [5.412, 9.782, 8.91]], "O": [[1.064, 0.645, 0.34], [4.971, 1.611, 5.334], [9.969, 6.283, 4.998], [9.495, 4.694, 6.839], [1.143, 4.397, 3.471], [4.384, 7.782, 1.288], [3.067, 5.095, 8.83], [3.091, 2.777, 0.116], [3.142, 2.857, 2.723], [8.755, 8.39, 4.063], [8.246, 9.578, 6.791], [5.69, 3.109, 10.073], [0.26, 7.331, 7.357], [6.635, 8.478, 2.339], [8.982, 3.811, 4.279], [3.822, 5.123, 3.902], [6.071, 0.944, 7.835], [1.337, 8.741, 5.202], [2.577, 5.425, 1.192], [4.243, 9.572, 6.256], [4.124, 3.089, 7.582], [2.906, 7.239, 6.769], [8.25, 4.538, 9.378], [9.652, 8.116, 0.07], [5.711, 3.331, 2.683], [7.267, 7.141, 0.326], [0.469, 3.443, 0.86], [3.798, 0.396, 8.709], [0.557, 9.912, 7.715], [2.559, 1.478, 6.705], [5.455, 8.047, 8.298], [7.453, 6.503, 5.592], [1.05, 3.246, 8.405], [8.14, 6.905, 8.136], [8.563, 2.322, 6.978], [6.139, 4.034, 5.057], [0.257, 1.956, 2.745], [5.206, 5.807, 0.056], [5.933, 5.18, 7.854], [2.285, 0.655, 4.174], [8.966, 0.121, 1.466], [9.766, 0.633, 5.176], [0.637, 5.605, 9.409], [0.887, 2.809, 5.48], [8.599, 2.053, 9.395], [4.113, 8.944, 3.556], [5.985, 9.856, 0.473], [1.042, 8.636, 2.587], [6.353, 6.173, 3.057], [2.101, 4.91, 6.08], [8.23, 2.897, 1.675], [5.432, 0.934, 2.947], [4.908, 6.571, 5.708], [7.605, 1.457, 4.554], [7.929, 9.664, 9.12], [3.67, 0.532, 1.296], [9.21, 5.689, 1.735], [6.481, 9.066, 4.863], [2.184, 6.917, 3.895], [2.467, 7.644, 9.401]], "Ti": [[1.23, 0.273, 6.036], [4.45, 2.274, 1.661], [9.297, 8.744, 8.091], [7.692, 9.082, 0.801], [1.829, 6.622, 8.129], [9.144, 6.149, 10.06], [1.693, 2.292, 3.7], [2.314, 3.278, 7.076], [9.512, 3.994, 2.468]]}}, "run_times": ["melt and quench on the learned potential PET-MAD-S 1.6 (with VASP's single points, to correct its pressure), 6 runs (97 to 102 atoms): 4,474 to 6,767 s each on 4 vCPUs (AMD EPYC).", "r²SCAN+rVV10 relaxation in VASP, 6 runs (97 to 102 atoms): 310 to 1,076 s each on 16 vCPUs (AMD EPYC).", "r²SCAN response to a field in VASP, 4 runs (97 to 102 atoms): 713 to 1,248 s each on 16 vCPUs (AMD EPYC).", "r²SCAN+rVV10 force constants in VASP, 4 runs (97 to 102 atoms): 474 to 1,117 s each on 16 vCPUs (AMD EPYC, Intel Xeon).", "r²SCAN+rVV10 elastic constants in VASP, 6 runs (97 to 102 atoms): 678 to 1,417 s each on 16 vCPUs (AMD EPYC).", "HSE06 levels in VASP, 4 runs (97 to 102 atoms): 96 to 188 s each on 16 vCPUs (AMD EPYC, Intel Xeon).", "r²SCAN optical spectrum in VASP, 4 runs (97 to 102 atoms): 325 to 619 s each on 16 vCPUs (AMD EPYC)."]}